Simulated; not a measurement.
{"formula": "Zr4O", "space_group": "R-3", "property": "surface energy and work function", "of": {"face": "(0 0 0 1)", "terminations": ["half a plane of O, with 3 Zr at 1.31 Å, O at 2.59 Å, 3 Zr at 3.88 Å and O at 5.19 Å beneath it as cut", "half a plane of O, with 3 Zr at 1.32 Å and 3 Zr at 3.87 Å beneath it as cut"]}, "method": {"name": "r²SCAN on a slab", "program": "dft", "known_error": "In our r²SCAN tests, work functions were 0.2 eV too low on average and up to 0.7 (37 faces of 16 crystals), and five elements' mean surface energies within 21% of measurement; compounds' are untested."}, "notes": ["The surface stress is rough: in our test on one face of a metal, it went from 0.8 to 1.9 N/m with the mesh and the thickness.", "The cut leaves half of one plane on each side, and a face that ends in a whole plane can have very different values.", "The cut breaks 32.5 Zr–Zr (3.20 to 3.26 Å) and 10.8 Zr–O (2.27 to 2.28 Å) bonds per nm², for the two new faces together.", "The slab's two sides differ, so its energy and stress are their means, and any pair of numbers is in the order of the terminations.", "The slab is bare and stoichiometric. A learned potential (PET-OMat) chose its cut and starting positions, from which r²SCAN relaxed it, with its middle held. A reconstruction may have been missed, and no other thickness was tried."], "values": {"mean_surface_energy_J_per_m2": 1.82, "work_function_eV": [4.15, 4.02], "mean_tensile_surface_stress_averaged_over_directions_N_per_m": 0.8, "outer_atoms_move_out_from_slab_middle_A": [{"O": -0.33}, {"O": -0.41}]}, "structure": {"cell": {"a": 5.653, "c": 31.114}, "sites": [["Zr", "18f", 0.0011, 0.3302, 0.2076], ["Zr", "18f", 0.0016, 0.3427, 0.3747], ["O", "3a", 0, 0, 0], ["O", "6c", 0, 0, 0.25]], "relaxed_in": "r²SCAN", "starting_structure": "a calculated one from the Materials Project", "slab": {"atoms": 30, "thickness_A": 10.4, "surface_cell": {"a": 5.65, "b": 9.79, "gamma": 90.0}}}, "ground_state": {"method": "r²SCAN", "program": "dft", "energy_above_hull_meV_per_atom": 0, "magnetic_order": "none"}, "notes_on_the_results": {"notes": ["Another cut of this face gives 1.81 J/m², as the mean of its two sides.", "Another cut of this face gives 1.99 J/m²."]}, "run_times": {"this_property": ["The learned potential PET-OMat, first guess at the structure, which DFT may not use (15 atoms): 10 s on 4 vCPUs (Intel Xeon).", "The learned potential PET-OMat, screening and relaxations of candidate slabs, 4 runs (at most 112 atoms): from 31 s (1 face) to 5.5 min (16 faces) on 16 vCPUs, summing to 9.1 min.", "r²SCAN relaxation in a fixed cell (15 atoms, 49 k-points, cell with vacuum, 5 steps): 51 s on 4 vCPUs (Intel Xeon 6975P-C).", "r²SCAN relaxation in a fixed cell, 6 runs (cell with vacuum): from 7 s (15 atoms, 49 k-points, 4 steps) to 6.2 min (90 atoms, 16 k-points, 7 steps) on 16 vCPUs (Intel Xeon), summing to 17 min.", "r²SCAN single point (15 atoms, 100 k-points, cell with vacuum): 36 s on 4 vCPUs (Intel Xeon 6975P-C).", "r²SCAN single point, 7 runs: from 11 s (15 atoms, 100 k-points, cell with vacuum) to 2.6 min (45 atoms, 50 k-points, cell with vacuum) on 16 vCPUs, summing to 12 min.", "r²SCAN single point, 3 runs (15 atoms, 700 k-points): 1.8 to 2.9 min each on 4 vCPUs, summing to 6.5 min.", "r²SCAN single point (30 atoms, 420 k-points): 80 s on 16 vCPUs (AMD EPYC).", "Together these used 11 vCPU-hours.", "These runs were for 7 cuts of its faces together."]}}